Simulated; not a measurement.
{"formula": "CoNi2", "space_group": "Immm", "property": "phonon spectrum", "method": {"name": "harmonic phonons by finite displacements in r²SCAN", "program": "The DFT code for the forces and phonopy 4.13 for the interpolation, with our own scripts for the force constants and sums", "known_error": "In our tests on crystals that r²SCAN makes magnetic metals, the highest optical frequency at Γ, without any longitudinal shift, was typically 4% from the measured one and at worst 19% (12 crystals), but it gave a stable ferromagnet (hcp Co) a large imaginary mode in two programs."}, "notes": ["The force constants are from frozen waves at 21 distinct wavevectors, on a superlattice that is at least 14 Å across.", "The electrons are smeared by 0.15 eV, which weakens any anomaly that comes from the Fermi surface.", "The sums over the modes are given whether or not the crystal survives to each temperature, and leave out anharmonicity, thermal expansion, the electrons' part and the spins' part.", "The k-points can move a metal's low modes far: in our tests a denser mesh raised one by half in one metal, and made a large imaginary one real in another.", "An instability that the Fermi surface causes between the calculated wavevectors could be missed, as could a weak one to a uniform strain.", "The Debye temperature is that of a Debye spectrum with the same mean frequency, and can lie far from the usual one, which rests on the sound waves.", "The dispersion's lines are in the reciprocal axes of the conventional cell, and run from Γ up to the wave that doubles the primitive cell. A point with * is interpolated, which is least sure for the lowest branches, and can make a real mode imaginary.", "Wavevectors q are in the reciprocal axes of the conventional cell.", "The remaining notes are on the crystal's structure and ground state.", "r²SCAN puts the magnetic metals Cr, Fe and Co too low in energy beside many of their compounds, so one that has been made can seem unstable, most of all where that element is among its competing phases.", "r²SCAN can give a metal moments that are too large, or that the real one lacks, and can choose the wrong order."], "values": {"has_imaginary_modes": false, "highest_frequency_cm-1": 300, "optical_frequencies_at_gamma_cm-1": [173, 186, 241, 254, 258, 269], "frequencies_at_zone_boundary_cm-1": {"q = (0, 0, 1)": [86, 115, 163, 174, 202, 212, 232, 243, 289], "q = (0, 1/2, 1/2)": [141, 149, 155, 156, 160, 186, 252, 258, 300], "q = (1/2, 1/2, 0)": [146, 148, 197, 214, 220, 250, 252, 281, 297], "q = (1/2, 0, 1/2)": [185, 198, 208, 212, 220, 227, 258, 274, 284]}, "dispersion_cm-1": {"(ζ, 0, 0)": {"ζ = 0": [0, 0, 0, 173, 186, 241, 254, 258, 269], "ζ = 1/4*": [83, 130, 198, 224, 226, 246, 247, 252, 270], "ζ = 1/2*": [152, 209, 215, 217, 220, 223, 263, 277, 284], "ζ = 3/4*": [174, 179, 184, 194, 196, 245, 249, 264, 264], "ζ = 1": [86, 115, 163, 174, 202, 212, 232, 243, 289]}, "(0, ζ, 0)": {"ζ = 0": [0, 0, 0, 173, 186, 241, 254, 258, 269], "ζ = 1/4*": [89, 92, 131, 168, 174, 206, 227, 276, 283], "ζ = 1/2*": [145, 146, 147, 155, 163, 174, 237, 284, 291], "ζ = 3/4*": [110, 120, 132, 153, 191, 200, 264, 271, 283], "ζ = 1": [86, 115, 163, 174, 202, 212, 232, 243, 289]}, "(0, 0, ζ)": {"ζ = 0": [0, 0, 0, 173, 186, 241, 254, 258, 269], "ζ = 1/4*": [26, 47, 76, 165, 191, 240, 242, 270, 271], "ζ = 1/2*": [50, 91, 142, 148, 197, 222, 236, 273, 280], "ζ = 3/4*": [72, 128, 132, 194, 199, 200, 222, 264, 287], "ζ = 1": [86, 115, 163, 174, 202, 212, 232, 243, 289]}}, "density_of_states": {"bin_width_cm-1": 20, "percent_of_modes": [0, 0, 0, 1, 1, 2, 4, 8, 11, 13, 15, 11, 8, 18, 7]}, "mean_frequency_cm-1": 211, "mean_frequency_by_element_cm-1": {"Co": 209, "Ni": 212}, "debye_temperature_of_the_mean_frequency_K": 404, "widest_gap_cm-1": 0, "zero_point_energy_meV_per_atom": 39.2, "vibrational_free_energy_meV_per_atom": {"50 K": 39, "100 K": 37, "200 K": 25, "298 K": 2, "600 K": -110, "1000 K": -317}, "vibrational_entropy_J_per_K_mol_atoms": {"50 K": 1.0, "100 K": 6.1, "200 K": 17.9, "298 K": 26.6, "600 K": 43.2, "1000 K": 55.8}, "isochoric_heat_capacity_J_per_K_mol_atoms": {"50 K": 3.2, "100 K": 12.4, "200 K": 20.5, "298 K": 22.8, "600 K": 24.4, "1000 K": 24.7}, "isochoric_specific_heat_at_298_K_J_per_g_K": 0.388, "mean_on_site_force_constant_N_per_m": {"Co": 160, "Ni": 165}, "rms_displacement_along_one_axis_at_298_K_Å": {"Co": 0.063, "Ni": 0.064}, "rms_displacement_along_one_axis_at_0_K_Å": {"Co": 0.039, "Ni": 0.039}, "rms_displacement_by_axis_at_298_K_Å": {"Co": {"a": 0.065, "b": 0.061, "c": 0.064}, "Ni": {"a": 0.064, "b": 0.065, "c": 0.063}}}, "structure": {"cell": {"a": 2.444, "b": 3.525, "c": 7.354}, "sites": [["Co", "2a", 0, 0, 0], ["Ni", "4i", 0, 0, 0.334]], "relaxed_in": "r²SCAN", "starting_structure": "a calculated one from the Alexandria database"}, "ground_state": {"method": "r²SCAN", "program": "dft", "energy_above_hull_meV_per_atom": 6, "magnetic_order": "ferromagnetic"}, "notes_on_the_results": {"notes": ["The zone's boundary is listed only where a wave doubles the cell. The softest mode there has 100% of its kinetic energy on Ni, and moves the atoms mostly along a. Ni moves furthest.", "The spectrum has no gap wider than 6 cm⁻¹.", "The forces are those of its calculated ferromagnetic order at 0 K."]}, "run_times": {"this_property": ["r²SCAN single point (3 atoms, 4,608 k-points, spin-polarised): 56 s on 4 vCPUs (Intel Xeon).", "r²SCAN single point, 73 runs (spin-polarised): from 20 s (3 atoms, 4,608 k-points) to 9.9 min (18 atoms, 768 k-points) on 16 vCPUs, summing to 4.6 h.", "phonopy, phonon spectrum and thermal properties from given force constants (3 atoms): 3 s on 4 vCPUs (AMD EPYC).", "phonopy, phonon density of states from given force constants (3 atoms): 3 s on 4 vCPUs (AMD EPYC).", "phonopy, phonon dispersion from given force constants (3 atoms): 2 s on 4 vCPUs (AMD EPYC).", "Together these used 74 vCPU-hours."]}}